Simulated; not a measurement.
{"formula": "K2MgPd3F12", "space_group": "C2/m", "property": "relaxed structure and formation energy", "method": {"name": "r²SCAN", "program": "dft", "known_error": "On oxides and halides in our tests, it missed measured formation enthalpies by 0.07 eV per atom and volumes by 1% on average. Its competing phases and elements may have used any of our builds. Put on one zero, their energies agreed within 0.13 meV per atom in nine of ten, but about one magnetic run in fifty ended in another state."}, "notes": ["A learned potential took the relaxation's first steps, and DFT finished it. No distortion of lower symmetry was looked for, except any that an order of spins or orbitals brings, so the crystal may be unstable against one.", "The hull is built from a list of measured and predicted phases of these elements, in the same method. Most of those were relaxed by a learned potential and then loosely by DFT, which in a few left the potential's cell as it was.", "In our tests the cohesive energies of 22 transition metals missed by 0.4 eV per atom on average, and a compound carries its elements' errors in proportion.", "A label such as Pd1 counts that element's sites, in the structure's order.", "The formation energy is relative to bcc K, hcp Mg, fcc Pd (ferromagnetic in r²SCAN, unlike the real metal; the moments lower that metal by about 10 meV per Pd atom) and F₂ molecules.", "Our list of phases has no other structure of this formula, so none was compared.", "Without a U, r²SCAN can turn an insulating oxide or halide with moments into a metal.", "r²SCAN can give a metal moments that are too large, or that the real one lacks, and can choose the wrong order."], "caution": "Some of these results are doubtful; see the notes after them.", "structure": {"cell": {"a": 12.742, "b": 7.479, "c": 7.426, "beta": 121.97}, "sites": [["K", "4i", 0.328, 0, 0.6686], ["Mg", "2a", 0, 0, 0], ["Pd", "2c", 0, 0, 0.5], ["Pd", "4e", 0.25, 0.25, 0], ["F", "4i", 0.0577, 0, 0.3071], ["F", "4i", 0.3244, 0, 0.0578], ["F", "8j", 0.1224, 0.1914, 0.0779], ["F", "8j", 0.137, 0.1891, 0.6667]], "relaxed_in": "r²SCAN", "before_relaxation": {"source": "a calculated one from the Alexandria database", "space_group": "R-3m", "cell": {"a": 7.891, "c": 17.741}, "sites": [["K", "6c", 0, 0, 0.3275], ["Mg", "3a", 0, 0, 0], ["Pd", "9d", 0.5, 0, 0.5], ["F", "18h", 0.1217, 0.8783, 0.1961], ["F", "18h", 0.1273, 0.8727, 0.9426]]}}, "values": {"formation_energy_eV_per_atom": -2.205, "energy_above_hull_meV_per_atom": 73, "cohesive_energy_eV_per_atom": 3.66, "band_gap_eV": 0.0, "states_at_fermi_level_per_eV_per_atom": 0.06, "unenhanced_sommerfeld_coefficient_mJ_per_K2_per_mol_of_atoms": 0.14, "density_g_per_cm3": 3.59, "volume_Å3_per_atom": 16.68, "magnetic_order": "antiferromagnetic", "kind_of_order_is_decided_in_this_method": false, "net_moment_μB_per_formula_unit": 0.0, "dimensions_of_bonding": 3, "is_polar": false, "nearest_neighbours_Å": {"Pd–F": 1.93, "Mg–F": 1.96, "K–F": 2.81}, "neighbours": {"K": "6 F at 2.81 to 3.05 Å [2 more F at 3.60 Å]", "Mg": "6 F (4 at 1.96 and 2 at 1.99 Å) [MgF₆ octahedron, angles 85 to 95°]", "Pd1": "6 F (2 at 1.93 and 4 at 2.07 Å) [PdF₆ octahedron, angles 85 to 95°]", "Pd2": "6 F (4 at 2.04 and 2 at 2.15 Å) [PdF₆ octahedron, angles 82 to 98°]", "F1 and F3": "1 Pd at 1.93 to 2.04 Å, 1 Mg at 1.96 to 1.99 Å and 1 K at 2.83 to 3.05 Å", "F2 and F4": "2 Pd at 2.04 to 2.15 Å (132 to 133° apart) and 1 K at 2.81 to 2.91 Å"}, "shortest_distances_of_other_pairs_Å": {"K–Pd": 3.62, "Mg–Pd": 3.69, "Pd–Pd": 3.74}, "lowest_mixture_of_other_formulas": [{"formula": "K2PdF6", "space_group": "P-3m1", "share_of_atoms": 0.5, "formation_energy_eV_per_atom": -2.335, "structure_is_from": "the Materials Project"}, {"formula": "PdF2", "space_group": "Pa-3", "share_of_atoms": 0.333, "formation_energy_eV_per_atom": -1.412, "structure_is_from": "the Materials Project"}, {"formula": "MgF2", "space_group": "P4_2/mnm", "share_of_atoms": 0.167, "formation_energy_eV_per_atom": -3.835, "structure_is_from": "the Materials Project"}], "energy_above_that_mixture_meV_per_atom": 73}, "notes_on_the_results": {"notes": ["The states at the Fermi level are averaged over about 0.1 eV. Its bands overlap so little that this average may be what gives it most of them, so they and the Sommerfeld coefficient are only rough.", "The crystal's relaxation began in space group R-3m with 18 atoms in the primitive cell, and didn't keep that symmetry.", "Through its 6 F, Mg shares corners with 6 Pd. Through its 6 F, each Pd shares corners with 2 Mg and 4 Pd (Pd–F–Pd 132 to 133°). That count leaves out K.", "The PdF₂ in the mixture lies 2 meV per atom below its usual form, which is in space group P4_2/mnm (COD 2310524).", "The magnetic order is undecided, since the lowest states are too close to rank with confidence.", "Against the structure on which the magnetic orders were first compared, the lowest one's relaxation strains the crystal by up to 3.2% and shifts atoms by up to 0.13 Å.", "Any gap is under 0.05 eV, as the valence and conduction bands touch or nearly do. They are at most 0.01 eV apart."]}, "run_times": {"relaxation_and_ground_state": ["The learned potential PET-MAD, first guess at the structure, which DFT may not use (18 atoms): 17 s on 4 vCPUs (AMD EPYC).", "r²SCAN single point, 3 runs (18 atoms): from 9 s (4×4×4 k-mesh, light settings) to 20 s (3×3×3 k-mesh, spin-polarised) on 4 vCPUs (Intel Xeon), summing to 43 s.", "r²SCAN single point, 11 runs (spin-polarised): from 6 s (18 atoms, 4×4×4 k-mesh, light settings) to 2.5 min (36 atoms, 200 k-points) on 16 vCPUs, summing to 6.7 min.", "r²SCAN relaxation, 4 runs (spin-polarised): from 24 s (18 atoms, 5×5×5 k-mesh, 6 steps) to 90 s (36 atoms, 64 k-points, 9 steps) on 16 vCPUs (Intel Xeon), summing to 3.4 min.", "r²SCAN single point with band energies, 3 runs (36 atoms, 200 k-points, spin-polarised): from 2.8 min (bands at 34 k-points) to 4.5 min (bands at 148 k-points) on 16 vCPUs, summing to 11 min.", "Together these used 5.6 vCPU-hours."]}}